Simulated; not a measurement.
{"formula": "Y3CrC3", "space_group": "Cmcm", "property": "relaxed structure and formation energy", "method": {"name": "r²SCAN", "program": "dft", "known_error": "On alloys and other crystals with few anions or none in our tests, it missed measured formation enthalpies by 0.05 eV per atom and volumes by 1.5% on average. Its competing phases and elements may have used one too. Put on one zero, their energies agreed within 0.13 meV per atom in nine of ten, but about one magnetic run in fifty ended in another state."}, "notes": ["A learned potential took the relaxation's first steps, and DFT finished it. No distortion of lower symmetry was looked for, except any that an order of spins or orbitals brings, so the crystal may be unstable against one.", "The hull is built from a list of measured and predicted phases of these elements, in the same method. Most of those were relaxed by a learned potential and then loosely by DFT, which in a few left the potential's cell as it was.", "In our tests the cohesive energies of 22 transition metals missed by 0.4 eV per atom on average, and a compound carries its elements' errors in proportion.", "The states at the Fermi level are averaged over about 0.1 eV.", "A label such as Y1 counts that element's sites, in the structure's order.", "The formation energy is relative to hcp Y (ferromagnetic in r²SCAN, unlike the real metal; the moments lower that metal by about 40 meV per Y atom), antiferromagnetic bcc Cr and graphite.", "Our list of phases has no other structure of this formula, so none was compared.", "r²SCAN puts the magnetic metals Cr, Fe and Co too low in energy beside many of their compounds, so one that has been made can seem unstable, most of all where that element is among its competing phases. In our tests, the formation energies of CoSb, Co₂P, Zr₂Co, HfCo₂, FeGe, FeSi and Cr₃Si lay about 0.1 to 0.2 eV per atom above measured ones, but those of Pt's alloys with Cr or Fe (CrPt₃, FePt, FePt₃ and Fe₃Pt) lay about as far below."], "caution": "Some of these results are doubtful; see the notes after them.", "structure": {"cell": {"a": 8.557, "b": 10.415, "c": 5.104}, "sites": [["Y", "4c", 0, 0.1099, 0.25], ["Y", "8g", 0.2104, 0.3816, 0.25], ["Cr", "4c", 0, 0.6973, 0.25], ["C", "4c", 0, 0.8737, 0.25], ["C", "8g", 0.195, 0.6252, 0.25]], "relaxed_in": "r²SCAN", "before_relaxation": {"source": "a calculated one, made by putting other elements into a structure from the Materials Project or the Crystallography Open Database and relaxing it with the learned potential PET-OMat", "space_group": "Cmcm", "cell": {"a": 8.574, "b": 10.385, "c": 5.097}, "sites": [["Y", "4c", 0, 0.1096, 0.25], ["Y", "8g", 0.2116, 0.3815, 0.25], ["Cr", "4c", 0, 0.6966, 0.25], ["C", "4c", 0, 0.8747, 0.25], ["C", "8g", 0.1964, 0.6257, 0.25]]}}, "values": {"formation_energy_eV_per_atom": -0.421, "energy_above_hull_meV_per_atom": 0, "cohesive_energy_eV_per_atom": 5.95, "band_gap_eV": 0.0, "states_at_fermi_level_per_eV_per_atom": 0.32, "unenhanced_sommerfeld_coefficient_mJ_per_K2_per_mol_of_atoms": 0.75, "density_g_per_cm3": 5.18, "volume_Å3_per_atom": 16.25, "magnetic_order": "ferromagnetic", "kind_of_order_is_decided_in_this_method": true, "net_moment_μB_per_formula_unit": 0.59, "dimensions_of_bonding": 3, "is_polar": false, "nearest_neighbours_Å": {"Cr–C": 1.83, "Y–C": 2.46}, "neighbours": {"Y1": "5 C (1 at 2.46, 2 at 2.56 and 2 at 2.61 Å), 2 Cr at 3.25 Å and 10 Y (2 at 3.35, 4 at 3.43 and 4 at 3.56 Å)", "Y2": "5 C at 2.48 to 2.79 Å, 3 Cr (1 at 3.13 and 2 at 3.23 Å) and 7 Y at 3.35 to 3.60 Å", "Cr": "3 C (2 at 1.83 and 1 at 1.84 Å) and 8 Y (2 at 3.13, 4 at 3.23 and 2 at 3.25 Å) [CrC₃ trigonal plane]", "C1": "1 Cr at 1.84 Å and 5 Y (1 at 2.46, 2 at 2.48 and 2 at 2.56 Å)", "C2": "1 Cr at 1.83 Å and 5 Y at 2.54 to 2.79 Å"}, "lowest_mixture_of_other_formulas": [{"formula": "Y12Cr5C15", "space_group": "P-62m", "share_of_atoms": 0.762, "formation_energy_eV_per_atom": -0.419, "structure_is_by_analogy": true}, {"formula": "Y2C", "space_group": "R-3m", "share_of_atoms": 0.214, "formation_energy_eV_per_atom": -0.418, "structure_is_from": "the Materials Project"}, {"formula": "Cr", "share_of_atoms": 0.024}], "energy_above_that_mixture_meV_per_atom": -12}, "notes_on_the_results": {"notes": ["Through its 5 C, Y1 shares edges with 8 Y, and corners with 4 Y (Y–C–Y 77 to 172°) and 5 Cr. Through its 5 C, Y2 shares edges with 7 Y and 1 Cr, and corners with 6 Y (Y–C–Y 77 to 176°) and 3 Cr. Through its 3 C, Cr shares edges with 2 Y, and corners with 11 Y.", "The relaxed crystal is itself among the listed phases, one from Alexandria.", "DFT often gives a metal weak moments that the real one lacks, so this one's may not be real."]}, "run_times": {"relaxation_and_ground_state": ["The learned potential PET-OMat, first guess at the structure, which DFT may not use (14 atoms): 10 s on 4 vCPUs (AMD EPYC).", "r²SCAN single point, 2 runs (14 atoms): 15 s (200 k-points, light settings) and 22 s (48 k-points, spin-polarised) on 4 vCPUs (AMD EPYC).", "r²SCAN single point, 8 runs: from 10 s (14 atoms, 384 k-points) to 37 s (28 atoms, 96 k-points, spin-polarised, light settings) on 16 vCPUs (AMD EPYC), summing to 2.9 min.", "r²SCAN relaxation, 2 runs (14 atoms, 180 k-points): 14 s (5 steps) and 26 s (spin-polarised, 6 steps) on 16 vCPUs (AMD EPYC).", "r²SCAN single point with band energies (14 atoms, 384 k-points, bands at 180 k-points, spin-polarised): 34 s on 16 vCPUs (AMD EPYC).", "Together these used 68 vCPU-minutes."]}}